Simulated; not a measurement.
{"formula": "HfTiO4", "space_group": "P-1", "property": "orbital make-up of the electronic states", "method": {"name": "r²SCAN, with Löwdin's projections of the states", "program": "our DFT code", "known_error": "In our tests on 61 crystals, our DFT code and VASP agreed within 0.05 eV on a centre and 1 point on a share nine times in ten, but another choice of orbitals often changes a share by 10 to 60% of itself, and typically moves a centre by 0.1 eV, or by 0.3 for an early metal's d and 0.7 for a metal's p."}, "notes": ["Our DFT code projects the states on free atoms' orbitals, made orthogonal by Löwdin's method, and our own script averages over energy, so counts and shares are approximate.", "A shell's centre is the mean energy of the middle 80% of its filled states, over all its element's atoms, and its marks are the means around their 10% and 90% points. Its count includes its share of the bonds, so a formally empty shell has one too.", "What a shell has below the lowest energy that is counted, as in the 2s bands of N, O and F, is left out, so its count can be short.", "Energies are from the valence-band top, and states are counted down to −12 eV. A shell may have gaps between its marks, so its centre is a mean and needn't be a level. Weight in a distant band can pull a mark far out, and the centre too.", "The shares of the highest filled and the lowest empty state are means over any states that are degenerate with them. Those within 0.3 eV can differ, since a flatter band nearby can outweigh that state.", "The rest of the states lies in shells that aren't named, such as most elements' outer s, or in no orbital, as between the atoms. Most metals' empty p shells aren't projected on, so their neighbours' counts and shares take in part of that weight.", "These states are calculated without spin–orbit coupling, which would split Hf 5d.", "The remaining notes are on the crystal's structure and ground state.", "In a wide-gap oxide of Ti, V, Nb, Ta, Mo or W, the gap in r²SCAN is typically 0 to 15% below the measured edge of absorption, by our tests."], "structure": {"cell": {"a": 4.88, "b": 5.021, "c": 5.354, "alpha": 94.65, "beta": 92.22, "gamma": 94.22}, "sites": [["Hf", "2i", 0.0248, 0.2801, 0.2184], ["Ti", "2i", 0.473, 0.2427, 0.6911], ["O", "2i", 0.218, 0.0831, 0.8826], ["O", "2i", 0.2474, 0.5915, 0.0779], ["O", "2i", 0.2557, 0.524, 0.5628], ["O", "2i", 0.291, 0.0434, 0.3849]], "relaxed_in": "r²SCAN", "starting_structure": "an ordered model of a disordered alloy, made by putting other elements into a structure from the Materials Project or the Crystallography Open Database and relaxing it with the learned potential PET-OMat"}, "values": {"filled_shells": {"Hf 5d": {"electrons_per_atom": 1.6, "centre_eV": -3.31, "lower_mark_eV": -4.6, "upper_mark_eV": -1.2}, "Ti 3d": {"electrons_per_atom": 1.9, "centre_eV": -3.08, "lower_mark_eV": -4.5, "upper_mark_eV": -1.1}, "O 2p": {"electrons_per_atom": 4.9, "centre_eV": -2.29, "lower_mark_eV": -4.3, "upper_mark_eV": -0.5}}, "shares_within_0.3_eV_of_the_valence_band_top_percent": {"O 2p": 95, "Ti 3d": 2, "Hf 5d": 1, "the rest": 2}, "shares_within_0.3_eV_of_the_conduction_band_bottom_percent": {"Ti 3d": 84, "O 2p": 7, "Hf 5d": 7, "the rest": 2}, "shares_of_the_highest_filled_state_percent": {"O 2p": 97, "Hf 5d": 1, "Ti 3d": 1, "the rest": 1}, "shares_of_the_lowest_empty_state_percent": {"Ti 3d": 85, "Hf 5d": 9, "O 2p": 5, "the rest": 1}}, "ground_state": {"method": "r²SCAN", "program": "our DFT code", "energy_above_hull_meV_per_atom": 16, "magnetic_order": "none"}, "run_times": {"this_property": ["Our DFT code, r²SCAN single point with density of states (12 atoms, 5×5×5 k-mesh, 1,452-point k-mesh for the density of states): 31 s on 16 vCPUs (AMD EPYC)."]}}